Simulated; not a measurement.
{"formula": "SmMnSi", "space_group": "P4/nmm", "property": "surface energy and work function", "of": {"face": "(0 0 1)", "termination": "Sm, with Si at 0.97 Å beneath it as cut"}, "method": {"name": "r²SCAN on a slab", "program": "our DFT code", "known_error": "In our r²SCAN tests on four faces of Fe and Ni, work functions were 0.25 to 1.0 eV too low, and Fe's mean surface energy matched measurement; other magnets' are untested."}, "notes": ["The slab was started in the crystal's magnetic order, and no other was tried at the face.", "The surface stress is rough: in our test on one face of a metal, it went from 0.8 to 1.9 N/m with the mesh and the thickness.", "The moments are sizes, for each element's outermost atoms, however deep those lie. Each is within a sphere whose radius is about 0.4 of its atom's shortest bond, so a change in that bond at the face changes the value by that alone.", "The cut breaks 24.0 Sm–Sm (3.65 Å) and 12.0 Sm–Si (3.20 Å) bonds per nm², for the two new faces together.", "The slab is bare and stoichiometric. A learned potential (PET-OMat) chose its cut and starting positions, from which r²SCAN relaxed it. A reconstruction may have been missed, and no other thickness was tried.", "The remaining notes are on the crystal's structure and ground state.", "Sm is calculated as trivalent, with its 4f electrons held in the core, so their moment and levels are left out. Its PAW file is pslibrary's, regenerated with an added f projector that was set by agreement with VASP.", "r²SCAN can give a metal moments that are too large, or that the real one lacks, and can choose the wrong order.", "r²SCAN's large moments on Mn made several metals' volumes over 5% too large in our tests."], "values": {"surface_energy_J_per_m2": 0.92, "work_function_eV": 2.57, "tensile_surface_stress_averaged_over_directions_N_per_m": 1.4, "outer_atoms_move_out_from_slab_middle_A": {"Sm": -0.18}, "moment_within_spheres_of_topmost_atoms_μB": {"Mn": 3.5}, "their_moment_within_spheres_in_the_crystal_μB": {"Mn": 3.69}}, "structure": {"origin_choice": 2, "cell": {"a": 4.083, "c": 7.294}, "sites": [["Sm", "2c", 0.25, 0.25, 0.347], ["Mn", "2a", 0.75, 0.25, 0], ["Si", "2c", 0.25, 0.25, 0.7863]], "relaxed_in": "r²SCAN", "starting_structure": "a calculated one from the Materials Project", "slab": {"atoms": 12, "thickness_A": 14.6, "surface_cell": {"a": 4.08, "b": 4.08, "gamma": 90.0}}}, "ground_state": {"method": "r²SCAN", "program": "our DFT code", "energy_above_hull_meV_per_atom": 0, "magnetic_order_without_4f_moments": "antiferromagnetic"}, "run_times": {"this_property": ["The learned potential PET-OMat, first guess at the structure, which DFT may not use (6 atoms): 12 s on 4 vCPUs (AMD EPYC).", "The learned potential PET-OMat, screening and relaxations of candidate slabs, 2 runs (at most 96 atoms): 34 s (1 face) and 96 s (12 faces) on 16 vCPUs (AMD EPYC).", "Our DFT code, r²SCAN relaxation in a fixed cell, 2 runs (spin-polarised, cell with vacuum): 15 s (12 atoms, 81 k-points, 5 steps) and 3.0 min (30 atoms, 27 k-points, 6 steps) on 16 vCPUs (AMD EPYC).", "Our DFT code, r²SCAN single point, 4 runs (spin-polarised): from 21 s (6 atoms, 1,764 k-points) to 4.7 min (30 atoms, 56 k-points, cell with vacuum) on 16 vCPUs (AMD EPYC), summing to 6.3 min.", "Together these used 3.1 vCPU-hours.", "These runs were for 2 cuts of its faces together."]}}